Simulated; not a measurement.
{"formula": "La2Pt3AgGa4", "space_group": "P-4m2", "property": "plasma frequency and Fermi velocity", "method": {"name": "r²SCAN", "program": "The DFT code and BoltzTraP2 26.3.1", "known_error": "In our tests on 28 metals, its plasma frequencies missed the measured ones by 13% in the median and were mostly too high, most of all in the magnets Fe and FeSn, at 1.7 and 2.6 times the measured."}, "notes": ["BoltzTraP2 interpolated the bands from 660 irreducible k-points. The sums over the Fermi surface are at 300 K, without spin–orbit coupling. The plasma frequency is Drude's, unscreened. All electrons are taken to have one mean free path λ, which isn't calculated. Correlations that make electrons heavier are left out."], "structure": {"cell": {"a": 4.373, "c": 10.4}, "sites": [["La", "2g", 0, 0.5, 0.2584], ["Pt", "1a", 0, 0, 0], ["Pt", "2g", 0, 0.5, 0.6286], ["Ag", "1b", 0.5, 0.5, 0], ["Ga", "1c", 0.5, 0.5, 0.5], ["Ga", "1d", 0, 0, 0.5], ["Ga", "2g", 0, 0.5, 0.8677]], "relaxed_in": "r²SCAN", "starting_structure": "a calculated one from the Alexandria database"}, "values": {"plasma_frequency_eV": 4.24, "rms_fermi_velocity_1e5_m_per_s": 4.82, "resistivity_times_mean_free_path_1e-16_ohm_m2": 13.9, "lowest_plasma_frequency_eV": 2.6, "highest_plasma_frequency_eV": 4.86, "resistivity_times_mean_free_path_along_best_axis_1e-16_ohm_m2": 10.6, "resistivity_times_mean_free_path_along_worst_axis_1e-16_ohm_m2": 36.0}, "ground_state": {"method": "r²SCAN", "program": "dft", "energy_above_hull_meV_per_atom": 18, "magnetic_order": "none"}, "notes_on_the_results": {"notes": ["The plasma frequency is 4.86 eV in the ab plane and 2.60 along c, with a root mean square of 4.24. On their own k-mesh, these sums have 0.59 states per eV and atom at the Fermi level.", "The resistivity times λ is 10.6 × 10⁻¹⁶ Ω m² in the ab plane and 36.0 along c, with a harmonic mean of 13.9."]}, "run_times": {"this_property": ["r²SCAN single point with band energies (10 atoms, 256 k-points, bands at 50 k-points): 23 s on 4 vCPUs (AMD EPYC).", "r²SCAN single point with band energies, 6 runs (10 atoms, 256 k-points): from 14 s (bands at 115 k-points) to 39 s (bands at 660 k-points) on 16 vCPUs (AMD EPYC), summing to 2.9 min.", "BoltzTraP2, band interpolation and Boltzmann transport, 4 runs (10 atoms): from 5 s (9 bands, 50 irreducible k-points) to 8 s (10 bands, 660 irreducible k-points) on 4 vCPUs (AMD EPYC), summing to 24 s.", "Together these used 49 vCPU-minutes."]}}